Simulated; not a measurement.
{"formula": "Ba3ZrRuO7", "space_group": "I4mm", "property": "relaxed structure and formation energy", "method": {"name": "r²SCAN", "program": "dft", "known_error": "On oxides and halides in our tests, it missed measured formation enthalpies by 0.07 eV per atom and volumes by 1% on average. Its competing phases and elements may have used any of our builds. Put on one zero, their energies agreed within 0.13 meV per atom in nine of ten, but about one magnetic run in fifty ended in another state."}, "notes": ["A learned potential took the relaxation's first steps, and DFT finished it. No distortion of lower symmetry was looked for, except any that an order of spins or orbitals brings, so the crystal may be unstable against one.", "The hull is built from a list of measured and predicted phases of these elements, in the same method. Most of those were relaxed by a learned potential and then loosely by DFT, which in a few left the potential's cell as it was.", "In our tests the cohesive energies of 22 transition metals missed by 0.4 eV per atom on average, and a compound carries its elements' errors in proportion.", "The states at the Fermi level are averaged over about 0.1 eV.", "A label such as Ba1 counts that element's sites, in the structure's order.", "The formation energy is relative to bcc Ba, ω-Zr (lower in r²SCAN than its usual form), hcp Ru and O₂ molecules.", "Our list of phases has no other structure of this formula, so none was compared.", "Without a U, r²SCAN can turn an insulating oxide or halide with moments into a metal.", "The calculation leaves out spin–orbit coupling, which is strong on Ru, and can change or remove the moments, and with them the order and any gap.", "r²SCAN can give a metal moments that are too large, or that the real one lacks, and can choose the wrong order."], "caution": "Some of these results are doubtful; see the notes after them.", "structure": {"cell": {"a": 4.124, "c": 21.536}, "sites": [["Ba", "2a", 0, 0, 0], ["Ba", "2a", 0, 0, 0.1763], ["Ba", "2a", 0, 0, 0.369], ["Zr", "2a", 0, 0, 0.7773], ["Ru", "2a", 0, 0, 0.5845], ["O", "2a", 0, 0, 0.4925], ["O", "2a", 0, 0, 0.6775], ["O", "2a", 0, 0, 0.8748], ["O", "4b", 0, 0.5, 0.0853], ["O", "4b", 0, 0.5, 0.2765]], "relaxed_in": "r²SCAN", "before_relaxation": {"source": "a calculated one, made by putting other elements into a structure from the Materials Project or the Crystallography Open Database and relaxing it with the learned potential PET-OMat", "space_group": "I4mm", "cell": {"a": 4.16, "c": 21.764}, "sites": [["Ba", "2a", 0, 0, 0], ["Ba", "2a", 0, 0, 0.1772], ["Ba", "2a", 0, 0, 0.3688], ["Zr", "2a", 0, 0, 0.7775], ["Ru", "2a", 0, 0, 0.5848], ["O", "2a", 0, 0, 0.4926], ["O", "2a", 0, 0, 0.678], ["O", "2a", 0, 0, 0.8743], ["O", "4b", 0, 0.5, 0.0854], ["O", "4b", 0, 0.5, 0.2766]]}}, "values": {"formation_energy_eV_per_atom": -2.817, "energy_above_hull_meV_per_atom": 22, "cohesive_energy_eV_per_atom": 5.98, "band_gap_eV": 0.0, "states_at_fermi_level_per_eV_per_atom": 0.14, "unenhanced_sommerfeld_coefficient_mJ_per_K2_per_mol_of_atoms": 0.33, "density_g_per_cm3": 6.5, "volume_Å3_per_atom": 15.26, "magnetic_order": "antiferromagnetic", "kind_of_order_is_decided_in_this_method": false, "net_moment_μB_per_formula_unit": 0.0, "dimensions_of_bonding": 3, "is_polar": true, "nearest_neighbours_Å": {"Ru–O": 1.98, "Zr–O": 2.06, "Ba–O": 2.66}, "neighbours": {"Ba1": "9 O (1 at 2.70, 4 at 2.76 and 4 at 2.92 Å)", "Ba2": "12 O (4 at 2.85, 4 at 2.92 and 4 at 2.98 Å) [BaO₁₂ cuboctahedron]", "Ba3": "9 O (1 at 2.66, 4 at 2.87 and 4 at 2.92 Å)", "Zr": "6 O (4 at 2.06, 1 at 2.10 and 1 at 2.15 Å) [ZrO₆ octahedron]", "Ru": "6 O (1 at 1.98, 1 at 2.00 and 4 at 2.06 Å) [RuO₆ octahedron]", "O1": "1 Ru at 1.98 Å and 5 Ba (1 at 2.66 and 4 at 2.92 Å)", "O2": "1 Ru at 2.00 Å, 1 Zr at 2.15 Å (Ru–O–Zr 180°) and 4 Ba at 2.92 Å", "O3": "1 Zr at 2.10 Å and 5 Ba (1 at 2.70 and 4 at 2.92 Å)", "O4": "2 Ru at 2.06 Å (179° apart) and 4 Ba (2 at 2.76 and 2 at 2.85 Å)", "O5": "2 Zr at 2.06 Å (179° apart) and 4 Ba (2 at 2.87 and 2 at 2.98 Å)"}, "shortest_distances_of_other_pairs_Å": {"Ba–Ru": 3.44, "Ba–Zr": 3.52, "Ba–Ba": 3.8}, "lowest_mixture_of_other_formulas": [{"formula": "Ba2RuO4", "space_group": "I4/mmm", "share_of_atoms": 0.583, "formation_energy_eV_per_atom": -2.298, "structure_is_from": "the Materials Project"}, {"formula": "BaZrO3", "space_group": "Pm-3m", "share_of_atoms": 0.417, "formation_energy_eV_per_atom": -3.596, "structure_is_from": "the Materials Project"}], "energy_above_that_mixture_meV_per_atom": 22}, "notes_on_the_results": {"notes": ["Through its 9 O, Ba1 shares faces with 5 Ba and 4 Ru, edges with 4 Ba, and corners with 8 Ba and 1 Zr. Through its 12 O, Ba2 shares faces with 6 Ba, 4 Zr and 4 Ru, and corners with 12 Ba. Through its 9 O, Ba3 shares faces with 5 Ba and 4 Zr, edges with 4 Ba, and corners with 8 Ba and 1 Ru. Through its 6 O, Zr shares faces with 8 Ba, and corners with 1 Ba, 4 Zr (Zr–O–Zr 179°) and 1 Ru. Through its 6 O, Ru shares faces with 8 Ba, and corners with 1 Ba, 1 Zr and 4 Ru (Ru–O–Ru 179°).", "The magnetic order is undecided, since the lowest states are too close to rank with confidence.", "In its magnetic order, a distortion shifts atoms by up to 0.01 Å, which is averaged out in the structure that is given."]}, "run_times": {"relaxation_and_ground_state": ["r²SCAN single point, 10 runs: from 8 s (12 atoms, 144 k-points, light settings) to 40 s (24 atoms, 72 k-points, spin-polarised, light settings) on 4 vCPUs (AMD EPYC), summing to 3.3 min.", "r²SCAN single point, 7 runs (spin-polarised): from 16 s (24 atoms, 72 k-points, light settings) to 69 s (48 atoms, 72 k-points, light settings) on 16 vCPUs (AMD EPYC), summing to 3.9 min.", "r²SCAN relaxation, 3 runs (spin-polarised): from 21 s (12 atoms, 243 k-points, 7 steps) to 91 s (24 atoms, 288 k-points, 6 steps) on 16 vCPUs (AMD EPYC), summing to 2.6 min.", "r²SCAN single point (24 atoms, 64 k-points, spin-polarised, light settings): 26 s on 16 vCPUs (AMD EPYC).", "r²SCAN relaxation (24 atoms, 100 k-points, spin-polarised, 9 steps): 7.2 min on 16 vCPUs (AMD EPYC).", "r²SCAN single point with band energies (24 atoms, 288 k-points, bands at 177 k-points, spin-polarised): 2.0 min on 16 vCPUs (AMD EPYC).", "Together these used 4.5 vCPU-hours."]}}